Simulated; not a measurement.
{"formula": "Eu2AsBr", "space_group": "R-3m", "property": "band gap", "method": {"name": "HSE06, without phonons or spin–orbit coupling", "program": "our DFT code", "known_error": "In our tests on three rock-salt chalcogenides of divalent europium, HSE06's gap was 1 to 1.5 eV narrower than the measured one, and we have no test on its other compounds."}, "notes": ["The least direct gap is taken within one spin.", "With divalent europium this gap depends on the code: VASP's is usually about 0.3 eV narrower than our DFT code's.", "HSE06 with spin–orbit coupling isn't set up here for magnets.", "Coordinates of k are in the reciprocal axes of the conventional cell.", "The remaining notes are on the crystal's structure and ground state.", "r²SCAN can make the volume of a compound of divalent Eu 5% too small."], "caution": "The crystal's structure or ground state is in some doubt; see the notes after the results.", "values": {"band_gap_eV": 0.63, "gap_type": "indirect", "valence_top_at": "Γ", "conduction_bottom_at": "zone-boundary point k = (0, 0.5, 1)", "least_direct_gap_eV": 0.89, "least_direct_gap_at": "zone-boundary point k = (0, 0.5, 1)", "band_gap_with_spin_orbit_eV": null}, "structure": {"cell": {"a": 4.381, "c": 21.344}, "sites": [["Eu", "6c", 0, 0, 0.2593], ["As", "3a", 0, 0, 0], ["Br", "3b", 0, 0, 0.5]], "relaxed_in": "r²SCAN+rVV10", "starting_structure": "a calculated one, made by putting other elements into a structure from the Materials Project or the Crystallography Open Database and relaxing it with the learned potential PET-OMat"}, "ground_state": {"method": "r²SCAN+rVV10", "program": "our DFT code", "energy_above_hull_meV_per_atom": 0, "band_gap_eV": 0.0, "magnetic_order": "ferromagnetic"}, "notes_on_the_results": {"notes": ["Both edges belong to the majority spin.", "The structure was relaxed as a metal's, since r²SCAN+rVV10 leaves it no gap.", "The remaining notes are on the crystal's structure and ground state.", "r²SCAN puts europium's filled 4f states too high, which often closes a gap, and then makes its magnetic order unreliable. In that functional the crystal's electrons nearly fill whole bands, so the real one may well be a semiconductor.", "r²SCAN+rVV10 can choose the wrong magnetic order in a metal."]}, "run_times": {"this_property": ["Our DFT code, HSE06 single point with band energies, 2 runs (4 atoms, 108 k-points, spin-polarised): 30 s (bands at 4 k-points) and 43 s (bands at 5 k-points) on 16 vCPUs (Intel Xeon).", "Our DFT code, PBEsol+U single point (4 atoms, 25 k-points, spin-polarised): 6 s on 4 vCPUs (Intel Xeon).", "Our DFT code, HSE06 single point (4 atoms, 108 k-points, spin-polarised): 19 s on 16 vCPUs (Intel Xeon).", "Together these used 25 vCPU-minutes."]}}